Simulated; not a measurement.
{"formula": "V3SI3Br4", "space_group": "Cm", "property": "Bader charges", "method": {"name": "r²SCAN+U+rVV10 (U = 1 eV on V), with Bader's analysis of the density", "program": "our DFT code", "known_error": "In our tests on over 100 crystals, our DFT code's and VASP's mean charges of an element differed by 0.01 e in the median, and by about 0.3 e at most, in perchlorates, where our DFT code's match a calculation with all the electrons."}, "notes": ["Sites are numbered by element in the order of the structure's list, and are given only where an element's atoms differ by 0.05 e or more.", "A Bader charge is not an oxidation state: in a salt it's usually smaller, and in an alloy it also counts how the atoms share the space.", "Our own script averages the atoms' charges, and gives any maximum of the density on a bond between two like atoms of a non-metal or metalloid to those atoms.", "The values leave out spin–orbit coupling.", "The remaining notes are on the crystal's structure and ground state.", "In our tests on five chlorides and bromides, the gap in r²SCAN with a U was up to 1.5 eV too narrow.", "With spin–orbit coupling a gap in r²SCAN+U+rVV10 is usually too narrow, so it needn't be nearer the real one than the gap without.", "r²SCAN+U+rVV10 can choose the wrong magnetic order, or give one to a crystal that really has none.", "With a U, an order of the d orbitals can distort a crystal far more than it really does."], "structure": {"cell": {"a": 13.125, "b": 7.498, "c": 6.348, "beta": 90.29}, "sites": [["V", "2a", 0, 0, 0], ["V", "4b", 0.2369, 0.2327, 0.9972], ["S", "2a", 0.1591, 0, 0.8037], ["I", "2a", 0.6593, 0, 0.7434], ["I", "4b", 0.409, 0.2496, 0.7478], ["Br", "2a", 0.3221, 0, 0.235], ["Br", "2a", 0.8245, 0, 0.2213], ["Br", "4b", 0.0784, 0.2415, 0.2316]], "relaxed_in": "r²SCAN+U+rVV10 (U = 1 eV on V)", "starting_structure": "a calculated one, made by putting other elements into a structure from the Materials Project or the Crystallography Open Database and relaxing it with the learned potential PET-OMat"}, "values": {"mean_charges_e": {"V": 1.53, "S": -0.96, "I": -0.43, "Br": -0.58}, "charges_of_unlike_sites_e": {"Br1": -0.57, "Br2": -0.63, "Br3": -0.56}, "mean_basin_volumes_Å3": {"V": 10.8, "S": 28.5, "I": 39.5, "Br": 33.3}}, "ground_state": {"method": "r²SCAN+U+rVV10", "program": "our DFT code", "energy_above_hull_meV_per_atom": 55, "magnetic_order": "ferromagnetic"}, "notes_on_the_results": {"notes": ["The remaining notes are on the crystal's structure and ground state.", "The crystal's relaxation began in space group P3m1 with 11 atoms in the primitive cell, and didn't keep that symmetry."]}, "run_times": {"this_property": ["Our DFT code, r²SCAN+U+rVV10 single point with Bader charges (11 atoms, 120 k-points, spin-polarised): 73 s on 16 vCPUs (Intel Xeon)."]}}